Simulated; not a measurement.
{"formula": "PrBiCu2O2S2", "space_group": "P4mm", "property": "Bader charges", "method": {"name": "r²SCAN, with Bader's analysis of the density", "program": "our DFT code", "known_error": "In our tests on ten compounds of lanthanides with 4f in the core, our DFT code's charge on the lanthanide was 0.03 to 0.08 e higher than VASP's, and no other element's differed by more."}, "notes": ["Sites are numbered by element in the order of the structure's list, and are given only where an element's atoms differ by 0.05 e or more.", "A Bader charge is not an oxidation state: in a salt it's usually smaller, and in an alloy it also counts how the atoms share the space.", "Our own script averages the atoms' charges, and gives any maximum of the density on a bond between two like atoms of a non-metal or metalloid to those atoms.", "The values leave out spin–orbit coupling.", "The remaining notes are on the crystal's structure and ground state.", "Pr is calculated as trivalent, with its 4f electrons held in the core, so their moment and levels are left out. Its PAW file is pslibrary's, regenerated with an added f projector that was set by agreement with VASP.", "Pr's filled 4f level can really lie above the anions' bands, and narrow the gap greatly.", "The ground state's band edges weren't searched for again with spin–orbit coupling, so its gap with that may be too wide. The ground state's two gaps alone don't show whether spin–orbit coupling has inverted the bands.", "r²SCAN puts Cu's and Ag's filled d levels too high, so such a compound's gap is typically 0.6 to 1.1 eV too narrow, and can close.", "With spin–orbit coupling a gap in r²SCAN is usually too narrow, unless the bands are inverted, so it needn't be nearer the real one than the gap without.", "The ground state's values with spin–orbit coupling are our DFT code's without it, plus the changes that VASP finds in r²SCAN, since our DFT code can't add it with our PAW files that hold 4f electrons in the core."], "structure": {"cell": {"a": 3.905, "c": 8.579}, "sites": [["Pr", "1a", 0, 0, 0], ["Bi", "1b", 0.5, 0.5, 0.2956], ["Cu", "2c", 0.5, 0, 0.6586], ["O", "2c", 0.5, 0, 0.1601], ["S", "1a", 0, 0, 0.5081], ["S", "1b", 0.5, 0.5, 0.8331]], "relaxed_in": "r²SCAN", "starting_structure": "a calculated one from the Open Quantum Materials Database"}, "values": {"mean_charges_e": {"Pr": 2.1, "Bi": 1.85, "Cu": 0.45, "O": -1.31, "S": -1.11}, "charges_of_unlike_sites_e": {"S1": -1.02, "S2": -1.2}, "mean_basin_volumes_Å3": {"Pr": 17.4, "Bi": 18.9, "Cu": 12.4, "O": 12.5, "S": 22.3}}, "ground_state": {"method": "r²SCAN", "program": "our DFT code", "energy_above_hull_meV_per_atom": 0, "magnetic_order_without_4f_moments": "none"}, "run_times": {"this_property": ["Our DFT code, r²SCAN single point with Bader charges (8 atoms, 294 k-points): 36 s on 4 vCPUs (Intel Xeon)."]}}